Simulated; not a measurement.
{"formula": "Ag2Zr(PO4)2", "space_group": "P-3", "property": "electric field gradients and quadrupole couplings", "method": {"name": "r²SCAN", "program": "dft", "known_error": "In our tests on 74 crystals, 83 quadrupole couplings of various elements lay typically 10% from the measured ones, and within 25% four times in five, though small ones can be far off."}, "notes": ["The gradients are for atoms at rest. Vzz is the tensor's principal value of largest size. A coupling is the size of eQVzz/h, for the isotope's tabulated quadrupole moment Q (Stone, IAEA, INDC(NDS)-0833, 2021). A site's number counts its element's sites in the structure's order.", "The remaining notes are on the crystal's structure and ground state.", "r²SCAN puts Cu's and Ag's filled d levels too high, so such a compound's gap is typically 0.8 to 1.5 eV too narrow, and can close."], "structure": {"cell": {"a": 5.044, "c": 8.418}, "sites": [["Ag", "2d", "1/3", "2/3", 0.3471], ["Zr", "1a", 0, 0, 0], ["P", "2d", "1/3", "2/3", 0.7886], ["O", "2d", "1/3", "2/3", 0.6105], ["O", "6g", 0.0654, 0.3631, 0.8544]], "relaxed_in": "r²SCAN", "starting_structure": "a calculated one, made by putting other elements into a structure from the Materials Project or the Crystallography Open Database and relaxing it with the learned potential PET-OMat"}, "values": {"sites": {"Ag": {"Vzz_1e21_V_per_m2": -9.63, "asymmetry": 0.0}, "Zr": {"Vzz_1e21_V_per_m2": -1.74, "asymmetry": 0.0, "isotope": "91Zr", "quadrupole_coupling_size_MHz": 7.39, "highest_NQR_line_MHz": 2.22}, "P": {"Vzz_1e21_V_per_m2": -2.79, "asymmetry": 0.0}, "O1": {"Vzz_1e21_V_per_m2": 9.25, "asymmetry": 0.0, "Vzz_axis": "along c (towards a neighbouring P)", "isotope": "17O", "quadrupole_coupling_size_MHz": 5.72, "highest_NQR_line_MHz": 1.72}, "O2": {"Vzz_1e21_V_per_m2": 8.56, "asymmetry": 0.36, "Vzz_axis": "towards a neighbouring P", "isotope": "17O", "quadrupole_coupling_size_MHz": 5.3, "highest_NQR_line_MHz": 1.55}}}, "ground_state": {"method": "r²SCAN", "program": "dft", "energy_above_hull_meV_per_atom": 51, "magnetic_order": "none"}, "notes_on_the_results": {"notes": ["By Löwdin's projections, O1's p orbital along the axis of Vzz holds 1.58 electrons, and the two across it 1.79 each on average; O2's p orbital along the axis of Vzz holds 1.55 electrons, and the two across it 1.77 each on average. These counts move charge from anions to cations, so they compare only between sites with like neighbours, and to about 0.03 electron. In our tests such counts followed large changes of a gradient, but not always those of about 10%."]}, "run_times": {"this_property": ["r²SCAN single point with electric field gradients (13 atoms, 243 k-points): 13 s on 4 vCPUs (AMD EPYC).", "r²SCAN single point (13 atoms, 243 k-points): 16 s on 4 vCPUs (AMD EPYC).", "Together these used 1.9 vCPU-minutes."]}}